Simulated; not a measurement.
{"material": "amorphous SiO₂/largely crystalline HfO₂ with an oxide layer of 50% Tb and 50% Ti", "family": "dipole layers between amorphous silica and largely crystalline hafnia", "design": {"dopant": "Tb", "codopant": "Ti", "share": 50}, "added_cations_1e14_per_cm2": {"Tb": 3.63, "Ti": 3.63}, "method": "Learned potentials made this structure. NEP89 quenched the two films, and PET-MAD relaxed them, and then, with every mass set to 25 u, melted the middle of the stack at 5000 K, held it at 3200 K for 4.5 ps, cooled it to 1400 K in 9 ps and then to 100 K, and relaxed it. r²SCAN in our DFT code at 500 eV (PAW, Γ point, dipole correction) then relaxed it for up to 12 steps, towards 0.12 eV/Å. Atoms tagged 0 stayed where the potentials put them, and those tagged 2 moved as one body. The undoped stacks' and crystalline oxides' values were calculated beforehand in our DFT code, with the same PAW files. A threshold shift is the vacuum step of a blank, which is the same stack with a layer of HfO₂, less this stack's. The learned potential is poor for open 4f shells, so it melted Y in place of Tb, and only the DFT relaxation tells the two apart. There Tb is trivalent, with its 4f electrons held in the core, so their levels are left out of the gap.", "check_against_measurements": "This method missed its check: for six elements, differences between mean shifts were 0.32 V off, where 0.25 was allowed and predicting no change gives 0.44. That supports a large change's direction, and not its size. The other quantities are unchecked. No measured shift was compared for Tb. Measured with Ti alone, in other stacks: about +0.25 V for 1 nm of its oxide (Maeng et al., Applied Physics Letters 96, 082905, 2010).", "limits": "There is no silicon channel, gate metal or fixed charge, and the layer was put at the interface by hand. The potentials have no explicit long-range electrostatics. PET-MAD's energies favour large dipoles more than r²SCAN's do, so it probably exaggerates differences between layers. The slab's free faces can set its gap. The melt's height is fixed by an assumed volume for each oxide, which the added thickness mostly repeats.", "note": "This is one small glass. Its step scatters from glass to glass by 0.6 to 1.2 V, depending on the layer, so only the mean of many is a prediction. A state's shares are as our DFT code divides it among the atoms, and another division would give other shares.", "caution": "Some of these results are doubtful; see the notes after them.", "zero_of_the_shifts": "The blank only adds HfO₂ to HfO₂, which should shift nothing, yet its vacuum step lies 0.26 ± 0.05 V from that of the stack with no layer, for an unknown cause. So the zero of these shifts is unsure by about that much, and those from the blank were mostly more negative than the measured ones. This layer's mean shift is negative from the blank and positive from the stack with no layer, so the calculation doesn't show which way it moves a threshold.", "threshold_shift_of_all_cells_V": {"mean": -0.234, "standard_error": 0.068, "cells": 128, "mean_from_the_stack_with_no_layer": 0.031}, "r2SCAN": {"vacuum_step_hafnia_less_silica_eV": -1.797, "slab_gap_eV": 3.127, "highest_filled_state_shares": {"O": 0.95, "Si": 0.01, "Hf": 0.02, "Ti": 0.01, "Tb": 0.01}, "lowest_empty_state_shares": {"O": 0.2, "Si": 0.0, "Hf": 0.04, "Ti": 0.76, "Tb": 0.0}, "threshold_shift_V": 0.209, "largest_force_left_eV_per_angstrom": 0.09, "dopants": {"Tb": {"effective_coordination_number": 4.69, "oxygen_bond_angstrom": 2.234, "share_of_its_oxygens_on_Si": 0.44, "share_of_its_oxygens_on_Hf": 0.56}, "Ti": {"effective_coordination_number": 4.28, "oxygen_bond_angstrom": 1.858, "share_of_its_oxygens_on_Si": 0.25, "share_of_its_oxygens_on_Hf": 0.56}}, "Si_O_Si_bridges": 43, "oxygens_on_one_Si": 10, "O_O_bonds": 0}, "structure_from_the_learned_potentials": {"cell_angstrom": [10.5, 10.5, 29.0], "elements": "O Si O O Si O O O O O O O Si Si O O Si Si O O Si O O O O O O Si Si O Si Si O Si Si Si O Si O O O Si Si O O O O O Si Si O O Si Si O O O O O O Si O O O O Si O O O O Si O O O O Hf O O Hf O O O O O O O Hf O O O O O O Hf O O O O Hf O O O Hf Hf O O Hf Hf O O O O O O O O Hf O Hf O Hf Hf O Hf O Hf O Hf O Hf Hf O Hf O O Hf O Hf Hf O O Hf O Hf O Ti O O O O Ti O O O Tb O O O Ti O Ti O Tb O Tb Tb", "tags": "1110101000100111000001001001111110110001010111110001001000010100101100101222221122111122212121221122121111222111111212221222212121112121222112111111111111111111111111", "positions_angstrom": [[3.096, 5.477, 10.402], [1.627, 7.871, 13.614], [10.279, 1.921, 10.48], [10.174, 3.996, 5.227], [6.261, 3.689, 11.424], [6.128, 1.006, 5.705], [5.662, 1.236, 10.253], [4.032, 7.667, 8.328], [0.287, 7.834, 7.543], [8.171, 8.088, 7.892], [9.833, 7.892, 16.39], [9.475, 1.37, 5.618], [5.433, 10.312, 6.599], [3.514, 4.111, 9.592], [9.874, 8.429, 9.934], [0.355, 8.341, 12.652], [9.619, 8.668, 8.292], [2.504, 10.096, 6.86], [2.319, 4.42, 5.605], [2.261, 8.677, 6.058], [0.765, 8.012, 5.998], [6.92, 7.107, 9.937], [1.303, 0.606, 6.488], [10.314, 9.224, 5.387], [8.702, 7.028, 11.883], [5.412, 8.695, 6.281], [7.575, 3.194, 5.529], [5.975, 3.571, 14.525], [4.669, 0.342, 11.226], [4.965, 3.754, 10.328], [7.123, 6.741, 11.51], [8.674, 1.657, 10.672], [10.342, 4.296, 9.796], [4.936, 7.294, 7.024], [2.26, 6.661, 11.067], [0.789, 3.202, 10.515], [6.409, 2.52, 7.831], [6.594, 1.3, 8.892], [6.242, 6.45, 7.471], [2.238, 3.088, 9.753], [8.523, 5.543, 8.451], [10.115, 7.598, 11.346], [10.264, 0.127, 6.272], [8.126, 1.103, 9.262], [3.268, 1.144, 11.521], [5.205, 10.349, 12.649], [6.823, 5.172, 11.612], [2.814, 7.207, 12.553], [9.132, 2.937, 5.935], [0.816, 5.0, 5.859], [6.099, 10.469, 8.082], [2.282, 7.978, 10.165], [6.217, 2.586, 6.206], [9.75, 4.507, 8.324], [2.474, 9.155, 14.222], [9.269, 3.171, 7.539], [0.504, 5.069, 7.457], [4.152, 6.164, 6.147], [0.719, 6.55, 5.295], [4.38, 9.482, 10.34], [3.755, 4.588, 6.378], [4.675, 4.365, 15.034], [2.544, 9.824, 8.453], [3.454, 4.271, 7.942], [0.674, 6.355, 11.175], [7.463, 6.754, 8.464], [5.821, 3.201, 12.92], [7.635, 2.903, 10.959], [3.888, 0.28, 6.458], [4.923, 3.544, 5.879], [3.378, 8.766, 9.32], [9.679, 10.195, 7.735], [1.613, 1.005, 19.156], [2.723, 2.431, 21.753], [10.497, 2.423, 21.948], [4.127, 7.672, 22.243], [2.755, 0.674, 23.704], [8.007, 0.674, 23.705], [10.343, 4.398, 18.4], [3.956, 0.639, 20.175], [10.491, 5.919, 21.952], [8.001, 4.173, 23.719], [3.468, 7.588, 20.107], [9.132, 4.276, 20.065], [1.589, 3.878, 19.289], [0.828, 0.563, 13.224], [9.374, 4.17, 22.244], [2.751, 4.171, 23.714], [0.316, 0.668, 23.763], [4.31, 2.553, 18.088], [2.714, 5.917, 21.756], [6.618, 7.951, 19.324], [7.964, 5.917, 21.758], [7.58, 6.081, 19.638], [7.973, 2.433, 21.758], [10.497, 9.417, 21.944], [9.114, 0.698, 20.105], [1.023, 9.113, 18.752], [1.464, 2.422, 23.336], [8.003, 7.67, 23.709], [9.114, 7.567, 20.135], [5.562, 7.677, 23.773], [5.542, 7.877, 17.328], [10.417, 0.495, 18.121], [4.049, 4.212, 20.098], [8.879, 5.968, 18.077], [4.127, 4.174, 22.243], [6.715, 2.425, 23.34], [5.243, 9.422, 21.951], [6.423, 9.812, 16.907], [8.958, 0.668, 16.605], [1.025, 6.213, 18.556], [6.149, 5.851, 18.082], [6.606, 4.196, 19.944], [6.645, 0.83, 19.193], [0.312, 7.671, 23.768], [10.176, 7.701, 18.363], [5.567, 0.674, 23.766], [9.379, 7.668, 22.24], [5.56, 4.173, 23.772], [7.595, 9.67, 19.721], [4.132, 0.675, 22.24], [2.751, 7.67, 23.711], [6.711, 5.922, 23.343], [5.248, 2.426, 21.95], [7.912, 2.475, 19.571], [5.24, 5.925, 21.957], [2.885, 9.508, 19.515], [2.721, 9.421, 21.755], [2.74, 5.762, 19.545], [8.312, 9.297, 16.133], [4.48, 7.46, 15.666], [1.463, 9.418, 23.336], [2.713, 1.96, 14.348], [7.973, 9.421, 21.756], [2.952, 2.359, 19.613], [0.309, 4.169, 23.77], [9.384, 0.67, 22.238], [6.713, 9.422, 23.338], [7.211, 7.539, 16.137], [4.135, 9.116, 18.102], [1.459, 5.917, 23.34], [6.845, 2.987, 17.797], [5.551, 1.194, 17.075], [3.968, 0.452, 16.112], [2.035, 1.798, 12.706], [6.208, 2.149, 15.411], [1.444, 6.705, 14.696], [8.614, 9.597, 14.257], [1.222, 3.343, 12.074], [9.447, 0.452, 13.356], [3.708, 5.444, 17.843], [1.127, 0.479, 16.489], [9.591, 2.467, 18.286], [8.722, 6.038, 15.693], [8.941, 9.398, 18.27], [9.081, 1.999, 14.043], [7.365, 4.402, 14.926], [5.418, 4.203, 18.509], [10.008, 4.356, 16.411], [2.404, 0.363, 15.249], [8.588, 0.481, 11.758], [3.223, 5.722, 15.696], [6.162, 7.483, 12.525], [4.732, 8.521, 13.585], [8.544, 2.685, 15.962]]}, "structure_after_r2SCAN": {"cell_angstrom": [10.5, 10.5, 29.0], "elements": "O Si O O Si O O O O O O O Si Si O O Si Si O O Si O O O O O O Si Si O Si Si O Si Si Si O Si O O O Si Si O O O O O Si Si O O Si Si O O O O O O Si O O O O Si O O O O Si O O O O Hf O O Hf O O O O O O O Hf O O O O O O Hf O O O O Hf O O O Hf Hf O O Hf Hf O O O O O O O O Hf O Hf O Hf Hf O Hf O Hf O Hf O Hf Hf O Hf O O Hf O Hf Hf O O Hf O Hf O Ti O O O O Ti O O O Tb O O O Ti O Ti O Tb O Tb Tb", "tags": "1110101000100111000001001001111110110001010111110001001000010100101100101222221122111122212121221122121111222111111212221222212121112121222112111111111111111111111111", "positions_angstrom": [[3.076, 5.436, 10.405], [1.459, 7.772, 13.54], [10.309, 1.894, 10.467], [10.174, 3.996, 5.227], [6.242, 3.611, 11.283], [6.128, 1.006, 5.705], [5.694, 1.219, 10.27], [4.032, 7.667, 8.328], [0.287, 7.834, 7.543], [8.171, 8.088, 7.892], [9.572, 7.783, 16.061], [9.475, 1.37, 5.618], [5.433, 10.312, 6.599], [3.496, 4.092, 9.559], [9.826, 8.418, 9.923], [0.254, 8.35, 12.556], [9.619, 8.668, 8.292], [2.504, 10.096, 6.86], [2.319, 4.42, 5.605], [2.261, 8.677, 6.058], [0.765, 8.012, 5.998], [6.891, 7.103, 9.924], [1.303, 0.606, 6.488], [10.314, 9.224, 5.387], [8.657, 6.929, 11.864], [5.412, 8.695, 6.281], [7.575, 3.194, 5.529], [5.795, 3.401, 14.29], [4.681, 0.338, 11.239], [4.973, 3.726, 10.187], [7.074, 6.664, 11.47], [8.703, 1.607, 10.604], [10.305, 4.284, 9.802], [4.936, 7.294, 7.024], [2.2, 6.62, 11.009], [0.774, 3.205, 10.493], [6.409, 2.52, 7.831], [6.594, 1.3, 8.892], [6.242, 6.45, 7.471], [2.216, 3.079, 9.734], [8.523, 5.543, 8.451], [10.037, 7.551, 11.29], [10.264, 0.127, 6.272], [8.145, 1.115, 9.183], [3.316, 1.198, 11.497], [5.186, 10.314, 12.658], [6.804, 5.088, 11.524], [2.701, 7.12, 12.525], [9.132, 2.937, 5.935], [0.816, 5.0, 5.859], [6.099, 10.469, 8.082], [2.266, 7.951, 10.141], [6.217, 2.586, 6.206], [9.75, 4.507, 8.324], [2.292, 9.006, 14.202], [9.269, 3.171, 7.539], [0.504, 5.069, 7.457], [4.152, 6.164, 6.147], [0.719, 6.55, 5.295], [4.346, 9.47, 10.37], [3.755, 4.588, 6.378], [4.499, 4.165, 14.818], [2.544, 9.824, 8.453], [3.454, 4.271, 7.942], [0.613, 6.33, 11.108], [7.463, 6.754, 8.464], [5.663, 3.065, 12.693], [7.663, 2.842, 10.93], [3.888, 0.28, 6.458], [4.923, 3.544, 5.879], [3.369, 8.759, 9.317], [9.679, 10.195, 7.735], [1.29, 0.872, 18.774], [2.362, 2.259, 21.386], [10.136, 2.251, 21.581], [3.766, 7.5, 21.877], [2.394, 0.502, 23.338], [7.646, 0.503, 23.338], [10.06, 4.257, 18.064], [3.626, 0.458, 19.804], [10.13, 5.747, 21.586], [7.64, 4.002, 23.352], [3.153, 7.42, 19.772], [8.792, 4.129, 19.702], [1.288, 3.726, 18.952], [0.929, 0.464, 13.14], [9.013, 3.998, 21.877], [2.39, 3.999, 23.347], [-0.045, 0.496, 23.396], [4.035, 2.392, 17.752], [2.353, 5.745, 21.389], [6.303, 7.762, 18.974], [7.603, 5.745, 21.391], [7.285, 5.886, 19.263], [7.612, 2.261, 21.391], [10.136, 9.246, 21.578], [8.77, 0.526, 19.735], [0.69, 8.977, 18.415], [1.103, 2.25, 22.969], [7.642, 7.498, 23.342], [8.784, 7.39, 19.782], [5.201, 7.505, 23.406], [5.272, 7.661, 16.976], [10.069, 0.328, 17.827], [3.728, 4.042, 19.75], [8.591, 5.81, 17.697], [3.766, 4.002, 21.876], [6.354, 2.253, 22.974], [4.882, 9.25, 21.585], [6.081, 9.599, 16.52], [8.559, 0.505, 16.369], [0.724, 6.07, 18.242], [5.86, 5.666, 17.731], [6.276, 4.015, 19.611], [6.318, 0.653, 18.803], [-0.049, 7.499, 23.401], [9.87, 7.539, 18.022], [5.206, 0.502, 23.399], [9.018, 7.496, 21.874], [5.199, 4.002, 23.405], [7.247, 9.483, 19.357], [3.772, 0.503, 21.873], [2.39, 7.498, 23.344], [6.35, 5.751, 22.977], [4.887, 2.254, 21.584], [7.588, 2.321, 19.198], [4.879, 5.753, 21.59], [2.577, 9.322, 19.132], [2.36, 9.249, 21.388], [2.434, 5.596, 19.193], [8.014, 9.128, 15.804], [4.198, 7.194, 15.368], [1.102, 9.246, 22.969], [2.548, 2.017, 14.296], [7.612, 9.249, 21.389], [2.644, 2.189, 19.24], [-0.052, 3.997, 23.403], [9.023, 0.498, 21.871], [6.352, 9.25, 22.971], [6.962, 7.348, 15.772], [3.806, 8.85, 17.742], [1.098, 5.746, 22.973], [6.562, 2.842, 17.462], [5.315, 1.027, 16.753], [3.66, 0.337, 15.911], [2.02, 1.834, 12.628], [6.036, 1.957, 15.1], [1.113, 6.537, 14.49], [8.524, 9.484, 13.982], [1.185, 3.396, 12.051], [9.5, 0.276, 13.168], [3.407, 5.25, 17.506], [0.743, 0.386, 16.154], [9.294, 2.336, 17.947], [8.582, 5.908, 15.252], [8.597, 9.194, 17.932], [9.142, 1.846, 13.799], [7.183, 4.234, 14.639], [5.102, 4.028, 18.163], [9.832, 4.231, 16.074], [2.1, 0.299, 15.011], [8.633, 0.34, 11.585], [2.933, 5.459, 15.367], [6.109, 7.377, 12.497], [4.577, 8.424, 13.45], [8.364, 2.538, 15.651]]}, "notes_on_the_results": {"known_limit": "Where our DFT code holds a lanthanide's 4f shell in the core, it uses pslibrary's PAW files with an added f projector. That projector was set by agreement with VASP, so a repeat in VASP isn't wholly independent. "}, "run_times": ["melt and quench of 2 cells with the learned potential PET-MAD, 64 runs (166 atoms): 2,041 to 7,983 s each on 4 vCPUs (AMD EPYC, Intel Xeon).", "r²SCAN relaxation in our DFT code, 128 runs (166 atoms): 125 to 1,268 s each on 16 vCPUs (AMD EPYC, Intel Xeon).", "HSE06 single point in our DFT code, 4 runs (166 atoms): 578 to 921 s each on 16 vCPUs (AMD EPYC, Intel Xeon)."]}